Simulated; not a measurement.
{"case": "N in place of O at the interface of Pt(110) on β-Ga₂O₃(100)", "method": "The results below are calculated by density functional theory, and not measured. Each follows the name of its functional. The learned potential PET-MAD relaxed 116 starting structures. From its lowest and displacements of the best, r²SCAN in our DFT code (PAW, 500 eV, Gaussian smearing of 0.1 eV) relaxed 19 to 0.02 eV/Å on a shifted 4×3 k-mesh, and gave the listed sites' values on 7×5. The slab has a dipole correction. Its two ends are held, at the distance that PET-MAD's relaxation or else the clean cell gave, unless r²SCAN's stress across it was over 0.3 GPa and so reset that. HSE06, also in our DFT code, ran on the whole cell at r²SCAN's structures. Its value is its difference from r²SCAN on 2×2, added to r²SCAN's. Taking that on 2×2 with another shift instead moves the energies and shifts that are given by up to 0.02 eV. For 4 of HSE06's sites our DFT code warned that a state with a gap or unpaired electrons might lie lower, which wasn't pursued. Band edges are the bulk crystal's in the same functional, placed in the cell by the potential at its atoms. A site has spin only where a moment is given. Nothing has spin–orbit coupling.", "check_against_measurements": "Too few measurements were found to check this method on compounds: r²SCAN missed 5 measured shifts of the barrier, all but one by hydrogen at an unknown density, by 0.06 eV (root mean square), against 0.14 eV for guessing no change. At contacts on Si and Ge the same method failed its checks of both segregation energies and shifts. No measurement tested a segregation or partition energy at a contact on a compound, which site is lowest, the barriers themselves, or any value in HSE06 or at the lower density.", "numerical_checks": "In 24 cases at contacts, r²SCAN single points in VASP came within 0.08 eV of our DFT code's for one segregation energy each and any shift, and a finer k-mesh moved those by up to 0.04 eV. A longer search found no lower site for that energy but for a form of Se in Si that only a dense sheet can take. A slab thinner by a fifth moved four dopants' energies at one contact by up to 0.07 eV from the semiconductor's interior and 0.13 eV from the metal's.", "limits": "This is one ordered interface at 0 K, with one dopant atom in each cell. It has no steps, dislocations, vacancies, clusters or second phases, which can dominate a real sample, and nothing tests whether so much of the dopant would dissolve.", "interface": "Calculated figures here are r²SCAN's, unless another method is named. Pt (fcc, space group Fm-3m, with a = 3.94 Å before straining) is laid with its (110) face on β-Ga₂O₃(100), and its [0 0 1] direction along the semiconductor's [0 1 −1]. The semiconductor has r²SCAN's own lattice, and the contact is strained to fit it, by −0.1% along that direction and −3.4% across it, with a shear strain of 1.7%. That leaves it under a mean compression of 3.7 GPa, which a relaxed film lacks. That stress raises a dopant's energy inside the contact by about 0.11 eV for each 5 Å³ that it adds, and does the opposite for one that shrinks the crystal. This orientation was picked because it fits a small cell, and needn't be the one in which a real film grows. The oxide ends in its (100)B cleavage, between layers of GaO₆ octahedra. The β-Ga₂O₃ ends in a plane of 6 O and 3 Ga. The next plane has 4 Pt, and the one over it 5 Pt. The bonds from the semiconductor to the contact, up to 1.2 times the sum of the covalent radii, are 2 Ga–Pt of 2.51 to 2.57 Å and 2 O–Pt of 2.21 to 2.24 Å. The slab has 22 Å of the semiconductor under 16 Å of the contact. The contact's far face is held on the strained crystal's sites, and is bare. The semiconductor's far face is bare too. The learned potential PET-MAD searched over where the contact begins and how the two lie, with single atoms of Pt added or removed, and r²SCAN relaxed 10 of its lowest structures. The lowest of those was taken. Short anneals with that potential then found no lower arrangement of the same atoms, and in r²SCAN another is only 0.09 eV higher. The search may have missed a lower structure, and kept only abrupt ones, so any mixing or further reaction of the two crystals is left out. The structure wasn't compared with a measured one.", "definitions": "The segregation energy is that of the cell with N on the lowest site found at the interface, less that with it on the lowest found in one side's interior, both in place of O. It is negative where the dopant prefers the interface, which reaches from about 5.4 Å under the boundary to 3.1 Å over it. The boundary is the height at which β-Ga₂O₃, below, meets Pt. The energies in sites count from that lowest site at the interface. Every cell is neutral and has one dopant, so in an interior too the dopants form a sheet. Its carriers can pass to the other side, 1 to 2 nm away, so that reference isn't a bulk crystal's at a set Fermi level. The shift is the doped cell's barrier for electrons less the clean cell's, from the electrostatic potential at the deep atoms of each side, so that it includes any band bending in the first 1 to 2 nm. The barrier for holes changes by as much the other way. A barrier lies between the Fermi level and a band edge of bulk β-Ga₂O₃, and is negative where the Fermi level is in that band. It wasn't tried in place of Ga or Pt or as an interstitial, where it may lie lower.", "warnings": ["HSE06 had a coarse k-mesh here, on which other contacts' shifts were up to about 0.1 eV off.", "There is no value at a lower density, so how far the results are from a lone dopant's is untested.", "Some of these results are doubtful; see the notes after them."], "dopant_density_in_1e14_per_cm2": 1.89, "segregation_energy_eV": {"from the interior of β-Ga₂O₃": {"r2SCAN": -1.64, "HSE06": null}}, "electron_barrier_shift_eV": {"r2SCAN": 0.31, "HSE06": 0.38}, "lowest_site_at_the_interface": {"relaxed_in": "r2SCAN", "place": "the first atomic layer of β-Ga₂O₃", "sort": "in place of O", "height_over_the_boundary_A": -0.9, "neighbours": "3 Ga at 1.92 to 2.06 Å and 1 Pt at 2.03 Å", "replaces_atom": 99}, "barriers_eV": {"r2SCAN": {"clean": {"for electrons": 0.7, "for holes": 2.32}, "doped": {"for electrons": 1.01, "for holes": 2.01}}, "HSE06": {"clean": {"for electrons": 1.14, "for holes": 3.05}, "doped": {"for electrons": 1.52, "for holes": 2.67}}}, "sites": [{"relaxed_in": "r2SCAN", "place": "the interior of β-Ga₂O₃", "sort": "in place of O", "height_over_the_boundary_A": -9.1, "neighbours": "3 Ga at 1.88 to 1.95 Å", "replaces_atom": 90, "moment_muB": {"r2SCAN": 1.0}, "counts_as_the_interface": false, "energy_eV": {"r2SCAN": 1.64, "HSE06": null}}, {"relaxed_in": "r2SCAN", "place": "the sixth atomic layer of β-Ga₂O₃", "sort": "in place of O", "height_over_the_boundary_A": -7.0, "neighbours": "4 Ga at 1.87 to 1.99 Å", "replaces_atom": 89, "counts_as_the_interface": false, "energy_eV": {"r2SCAN": 1.73}, "raises_the_upper_ends_levels_against_the_lowers_by_eV": {"r2SCAN": -2.09}}, {"relaxed_in": "r2SCAN", "place": "the fifth atomic layer of β-Ga₂O₃", "sort": "in place of O", "height_over_the_boundary_A": -5.2, "neighbours": "4 Ga at 1.84 to 1.97 Å", "replaces_atom": 114, "counts_as_the_interface": true, "energy_eV": {"r2SCAN": 1.48, "HSE06": 1.48}, "electron_barrier_shift_eV": {"r2SCAN": 1.71, "HSE06": 1.89}}, {"relaxed_in": "r2SCAN", "place": "the first atomic layer of β-Ga₂O₃", "sort": "in place of O", "height_over_the_boundary_A": -0.9, "neighbours": "3 Ga at 1.89 to 2.02 Å and 1 Pt at 2.09 Å", "replaces_atom": 109, "counts_as_the_interface": true, "energy_eV": {"r2SCAN": 0.21}, "electron_barrier_shift_eV": {"r2SCAN": 0.14}}, {"relaxed_in": "r2SCAN", "place": "the first atomic layer of β-Ga₂O₃", "sort": "in place of O", "height_over_the_boundary_A": -0.9, "neighbours": "3 Ga at 1.92 to 2.06 Å and 1 Pt at 2.03 Å", "replaces_atom": 99, "counts_as_the_interface": true, "energy_eV": {"r2SCAN": 0.0, "HSE06": 0.0}, "electron_barrier_shift_eV": {"r2SCAN": 0.31, "HSE06": 0.38}}, {"relaxed_in": "r2SCAN", "place": "the first atomic layer of β-Ga₂O₃", "sort": "in place of O", "height_over_the_boundary_A": -0.9, "neighbours": "3 Ga at 1.90 to 2.09 Å and 1 Pt at 2.06 Å", "replaces_atom": 118, "counts_as_the_interface": true, "energy_eV": {"r2SCAN": 0.07, "HSE06": 0.07}, "electron_barrier_shift_eV": {"r2SCAN": 0.19, "HSE06": 0.24}}, {"relaxed_in": "r2SCAN", "place": "the first atomic layer of β-Ga₂O₃", "sort": "in place of O", "height_over_the_boundary_A": -0.9, "neighbours": "3 Ga at 1.92 to 1.99 Å and 1 Pt at 2.11 Å", "replaces_atom": 98, "counts_as_the_interface": true, "energy_eV": {"r2SCAN": 0.29}, "electron_barrier_shift_eV": {"r2SCAN": -0.03}}], "change_in_an_electrons_potential_energy": {"about": "In r²SCAN, with the dopant on that lowest site: the median over the other atoms in slices of 4 Å, against the deep atoms of β-Ga₂O₃.", "height_over_the_boundary_A": [-22, -18, -14, -10, -6, -2, 3, 6, 10, 14, 17], "eV": [0.0, 0.0, 0.0, 0.0, 0.0, 0.01, -0.31, -0.31, -0.31, -0.31, -0.31]}, "why_null": ["For HSE06's segregation energy from β-Ga₂O₃ and an energy in sites: the metal took on a moment far from the dopant, which the clean cell wasn't allowed."], "structures": {"about": "Cartesian positions in Å, both relaxed in r²SCAN. The doped one has the lowest site at the interface, and began from PET-MAD's relaxed structure. Atoms count from 1.", "cell": [[3.0385, 5.8078, 0.0], [-6.0771, 5.8078, 0.0], [0.0, 0.0, 52.7777]], "boundary_z": 29.53, "held_atoms": [1, 2, 3, 4, 5, 15, 21, 22, 23, 24, 25, 35, 41, 42, 43, 44, 45, 55, 146, 147, 154, 155, 162, 163, 170, 171, 178, 179], "clean": ["Ga -4.556 5.838 7.378", "Ga -3.037 8.734 6.769", "O 1.521 4.183 6.520", "O -4.556 7.484 6.500", "O -3.037 5.851 8.441", "Ga -1.518 8.745 9.680", "Ga -3.037 4.367 13.394", "Ga -3.037 5.756 10.394", "Ga -1.518 7.342 12.603", "O -1.518 4.558 10.515", "O -3.037 8.564 12.513", "O -1.518 7.134 10.597", "O -3.037 5.961 12.424", "O -1.518 4.407 14.431", "O -3.037 8.711 8.662", "Ga 0.001 7.266 15.564", "Ga -1.518 4.276 16.365", "O 0.001 3.068 16.438", "O 0.001 5.677 16.541", "O -1.518 7.226 14.532", "Ga 1.521 5.838 7.378", "Ga 0.001 2.927 6.769", "O -1.518 4.183 6.520", "O -1.518 1.676 6.500", "O 0.001 0.043 8.441", "Ga 1.521 2.938 9.681", "Ga -3.037 10.175 13.393", "Ga -3.037 11.564 10.393", "Ga -4.557 7.342 12.603", "O -4.556 4.558 10.515", "O 0.001 2.756 12.513", "O -4.557 7.134 10.597", "O 0.001 0.153 12.424", "O -4.557 4.407 14.430", "O 0.001 2.903 8.662", "Ga -3.037 7.266 15.564", "Ga -1.518 10.085 16.364", "O -3.038 3.069 16.437", "O -3.038 5.677 16.541", "O -4.557 7.225 14.532", "Ga -1.518 5.838 7.378", "Ga -3.037 2.927 6.769", "O -1.518 9.991 6.520", "O -1.518 7.484 6.500", "O 0.001 5.851 8.441", "Ga -1.518 2.938 9.680", "Ga 0.001 4.367 13.394", "Ga 0.001 5.756 10.393", "Ga -1.518 1.534 12.603", "O 1.521 4.558 10.515", "O 0.001 8.564 12.513", "O 1.521 7.134 10.597", "O 0.001 5.961 12.424", "O 1.520 4.407 14.430", "O -3.037 2.903 8.662", "Ga 0.001 1.458 15.564", "Ga 1.520 4.277 16.365", "O -3.037 8.877 16.438", "O -3.038 11.485 16.541", "O 1.520 7.225 14.532", "Ga -1.516 2.907 19.352", "Ga 0.001 5.895 18.541", "O -1.519 7.104 18.470", "O -1.518 4.493 18.367", "O 0.002 2.947 20.387", "Ga 1.518 5.801 21.506", "Ga 0.000 2.809 22.326", "O -4.555 7.414 22.386", "O 1.518 4.216 22.493", "O -0.001 5.762 20.473", "Ga -1.519 8.714 19.346", "Ga -3.037 5.894 18.542", "O -4.557 7.103 18.473", "O -4.557 4.494 18.366", "O -3.038 2.950 20.381", "Ga -1.518 5.803 21.511", "Ga 0.002 8.624 22.312", "O -1.521 1.603 22.384", "O -1.512 4.213 22.489", "O -3.036 5.761 20.475", "Ga 1.518 2.906 19.349", "Ga 0.000 0.086 18.541", "O 1.520 7.105 18.473", "O 1.519 4.493 18.366", "O -3.038 8.757 20.380", "Ga -4.557 5.805 21.506", "Ga -3.039 8.629 22.310", "O -1.519 7.416 22.386", "O -1.524 10.025 22.487", "O -3.038 11.568 20.474", "Ga -0.002 1.444 25.349", "Ga 1.520 4.437 24.492", "O 0.004 5.639 24.410", "O -0.003 3.023 24.335", "O -4.531 7.310 26.343", "Ga -3.029 10.162 27.439", "Ga -4.567 7.161 28.288", "O -3.023 6.002 28.331", "O -2.918 8.614 28.502", "O 1.510 4.321 26.436", "Ga 0.019 7.256 25.274", "Ga -1.518 4.432 24.492", "O -3.041 5.637 24.388", "O -3.030 3.036 24.308", "O 1.499 7.260 26.362", "Ga -0.010 4.328 27.466", "Ga -1.503 1.505 28.323", "O -0.014 0.153 28.293", "O 0.045 2.746 28.392", "O -1.526 4.319 26.429", "Ga -3.053 7.243 25.257", "Ga -4.558 4.437 24.487", "O -3.037 11.458 24.442", "O -3.043 8.849 24.312", "O -1.524 7.274 26.267", "Ga -3.038 4.339 27.496", "Ga -1.520 7.260 28.160", "O -0.150 5.887 28.484", "O -0.025 8.501 28.352", "O -1.503 10.119 26.419", "Pt 1.692 6.825 30.779", "Pt -1.130 3.354 31.913", "Pt -0.798 5.644 33.304", "Pt -0.521 8.005 34.770", "Pt -2.888 6.672 31.778", "Pt -2.609 9.100 33.295", "Pt -5.341 5.594 34.814", "Pt 1.003 2.103 30.693", "Pt 1.347 4.461 31.998", "Pt 1.608 6.848 33.508", "Pt -1.125 3.350 34.836", "Pt -0.675 5.655 30.659", "Pt -0.496 8.062 31.811", "Pt -3.225 4.473 33.263", "Pt -2.908 6.750 34.756", "Pt -2.682 9.071 30.649", "Pt -5.290 5.569 31.868", "Pt 1.063 2.080 33.438", "Pt 1.326 4.466 34.827", "Pt -3.241 4.480 36.268", "Pt -2.938 6.796 37.678", "Pt -2.635 9.108 39.098", "Pt -5.372 5.633 40.533", "Pt 1.005 2.157 41.961", "Pt 1.309 4.477 43.411", "Pt 1.612 6.800 44.847", "Pt -1.123 3.316 46.278", "Pt 1.018 2.122 36.237", "Pt 1.317 4.464 37.647", "Pt 1.620 6.792 39.092", "Pt -1.118 3.318 40.532", "Pt -0.814 5.632 41.973", "Pt -0.511 7.958 43.413", "Pt -3.250 4.477 44.847", "Pt -2.946 6.800 46.278", "Pt -0.813 5.670 36.193", "Pt -0.513 7.967 37.681", "Pt -3.245 4.479 39.132", "Pt -2.944 6.806 40.555", "Pt -2.641 9.127 41.977", "Pt -5.379 5.643 43.405", "Pt 1.004 2.154 44.847", "Pt 1.308 4.477 46.278", "Pt -2.626 9.086 36.190", "Pt -5.363 5.608 37.679", "Pt 1.007 2.152 39.084", "Pt 1.313 4.471 40.522", "Pt 1.617 6.794 41.957", "Pt -1.118 3.309 43.404", "Pt -0.819 5.638 44.847", "Pt -0.515 7.962 46.278", "Pt 1.619 6.815 36.281", "Pt -1.123 3.341 37.683", "Pt -0.814 5.650 39.095", "Pt -0.509 7.954 40.551", "Pt -3.246 4.476 41.978", "Pt -2.946 6.802 43.415", "Pt -2.642 9.123 44.847", "Pt -5.377 5.639 46.278"], "doped": ["Ga -4.556 5.838 7.420", "Ga -3.037 8.734 6.811", "O 1.521 4.183 6.562", "O -4.556 7.484 6.542", "O -3.037 5.851 8.482", "Ga -1.518 8.736 9.722", "Ga -3.026 4.352 13.438", "Ga -3.034 5.746 10.435", "Ga -1.509 7.328 12.648", "O -1.515 4.549 10.557", "O -3.028 8.549 12.559", "O -1.513 7.125 10.640", "O -3.030 5.946 12.468", "O -1.507 4.388 14.475", "O -3.037 8.711 8.704", "Ga 0.014 7.238 15.610", "Ga -1.504 4.248 16.410", "O 0.015 3.041 16.482", "O 0.017 5.649 16.587", "O -1.506 7.203 14.577", "Ga 1.521 5.838 7.420", "Ga 0.001 2.927 6.811", "O -1.518 4.183 6.562", "O -1.518 1.676 6.542", "O 0.001 0.043 8.482", "Ga 1.521 2.928 9.722", "Ga -3.026 10.160 13.438", "Ga -3.034 11.554 10.435", "Ga -4.548 7.328 12.648", "O -4.554 4.549 10.557", "O 0.011 2.741 12.559", "O -4.552 7.125 10.640", "O 0.008 0.138 12.467", "O -4.546 4.388 14.475", "O 0.001 2.903 8.704", "Ga -3.025 7.238 15.610", "Ga -1.504 10.057 16.409", "O -3.024 3.041 16.482", "O -3.021 5.649 16.587", "O -4.544 7.202 14.577", "Ga -1.518 5.838 7.420", "Ga -3.037 2.927 6.811", "O -1.518 9.991 6.562", "O -1.518 7.484 6.542", "O 0.001 5.851 8.482", "Ga -1.518 2.928 9.723", "Ga 0.012 4.352 13.438", "Ga 0.004 5.746 10.435", "Ga -1.509 1.520 12.648", "O 1.523 4.549 10.557", "O 0.011 8.549 12.559", "O 1.525 7.125 10.641", "O 0.008 5.946 12.468", "O 1.532 4.388 14.475", "O -3.037 2.903 8.704", "Ga 0.014 1.430 15.610", "Ga 1.535 4.249 16.409", "O -3.023 8.849 16.482", "O -3.021 11.457 16.588", "O 1.533 7.203 14.577", "Ga -1.495 2.872 19.396", "Ga 0.021 5.861 18.589", "O -1.497 7.069 18.518", "O -1.499 4.459 18.413", "O 0.024 2.908 20.429", "Ga 1.543 5.755 21.557", "Ga 0.028 2.768 22.364", "O -4.529 7.368 22.433", "O 1.545 4.168 22.538", "O 0.024 5.721 20.522", "Ga -1.495 8.680 19.392", "Ga -3.017 5.860 18.589", "O -4.536 7.069 18.519", "O -4.538 4.460 18.412", "O -3.016 2.910 20.427", "Ga -1.494 5.757 21.558", "Ga 0.027 8.578 22.358", "O -1.493 1.559 22.430", "O -1.486 4.166 22.534", "O -3.013 5.720 20.522", "Ga 1.541 2.872 19.392", "Ga 0.021 0.053 18.589", "O 1.541 7.070 18.519", "O 1.538 4.460 18.412", "O -3.015 8.718 20.424", "Ga -4.532 5.758 21.555", "Ga -3.014 8.586 22.352", "O -1.496 7.369 22.434", "O -1.493 9.976 22.533", "O -3.015 11.526 20.522", "Ga 0.033 1.382 25.354", "Ga 1.549 4.380 24.553", "O 0.037 5.586 24.455", "O 0.030 2.974 24.372", "O -4.500 7.270 26.346", "Ga -3.000 10.084 27.550", "Ga -4.454 7.132 28.264", "O -2.998 5.869 28.380", "N -2.962 8.505 28.638", "O 1.539 4.293 26.507", "Ga 0.048 7.199 25.323", "Ga -1.482 4.375 24.539", "O -3.007 5.574 24.441", "O -3.002 2.980 24.358", "O 1.548 7.205 26.387", "Ga 0.021 4.274 27.535", "Ga -1.455 1.427 28.322", "O 0.057 0.150 28.327", "O 0.075 2.707 28.534", "O -1.475 4.231 26.474", "Ga -3.004 7.191 25.286", "Ga -4.531 4.378 24.540", "O -3.010 11.397 24.466", "O -3.013 8.799 24.354", "O -1.491 7.201 26.321", "Ga -3.009 4.247 27.516", "Ga -1.512 7.224 28.229", "O -0.131 5.830 28.550", "O 0.048 8.420 28.380", "O -1.494 10.056 26.466", "Pt 1.534 6.873 30.832", "Pt -1.310 3.425 31.945", "Pt -0.927 5.702 33.344", "Pt -0.640 8.071 34.776", "Pt -3.032 6.760 31.793", "Pt -2.741 9.152 33.317", "Pt -5.443 5.626 34.789", "Pt 0.785 2.232 30.675", "Pt 1.217 4.521 32.032", "Pt 1.485 6.881 33.541", "Pt -1.229 3.386 34.840", "Pt -0.815 5.705 30.688", "Pt -0.672 8.128 31.814", "Pt -3.365 4.547 33.246", "Pt -3.020 6.812 34.766", "Pt -2.846 9.107 30.576", "Pt -5.411 5.599 31.800", "Pt 0.932 2.106 33.351", "Pt 1.229 4.479 34.839", "Pt -3.328 4.529 36.265", "Pt -3.001 6.826 37.691", "Pt -2.680 9.135 39.119", "Pt -5.404 5.654 40.546", "Pt 0.985 2.172 41.968", "Pt 1.300 4.484 43.411", "Pt 1.612 6.800 44.847", "Pt -1.123 3.316 46.278", "Pt 0.939 2.133 36.200", "Pt 1.255 4.476 37.646", "Pt 1.573 6.813 39.085", "Pt -1.147 3.330 40.527", "Pt -0.832 5.639 41.968", "Pt -0.517 7.959 43.411", "Pt -3.250 4.477 44.847", "Pt -2.946 6.800 46.278", "Pt -0.897 5.706 36.198", "Pt -0.579 8.004 37.680", "Pt -3.290 4.501 39.135", "Pt -2.973 6.817 40.561", "Pt -2.658 9.135 41.979", "Pt -5.387 5.647 43.408", "Pt 1.004 2.154 44.847", "Pt 1.308 4.477 46.278", "Pt -2.712 9.133 36.234", "Pt -5.428 5.644 37.688", "Pt 0.962 2.169 39.087", "Pt 1.280 4.488 40.519", "Pt 1.598 6.804 41.957", "Pt -1.126 3.315 43.406", "Pt -0.819 5.638 44.847", "Pt -0.515 7.962 46.278", "Pt 1.533 6.841 36.282", "Pt -1.181 3.361 37.673", "Pt -0.858 5.666 39.085", "Pt -0.537 7.965 40.547", "Pt -3.263 4.480 41.980", "Pt -2.953 6.805 43.416", "Pt -2.642 9.123 44.847", "Pt -5.377 5.639 46.278"]}, "notes_on_the_results": {"warnings": ["In r²SCAN a site in the first atomic layer of β-Ga₂O₃ is only 0.07 eV over the interface's lowest and gives a shift of +0.19 eV, so the shift hangs on which is taken."]}, "run_times": ["r²SCAN relaxation in our DFT code, 23 runs (179 atoms): 346 to 2,273 s each on 16 vCPUs (AMD EPYC, Intel Xeon).", "search of the dopant's sites with the learned potential PET-MAD (179 atoms): 434 s on 16 vCPUs (Intel Xeon).", "r²SCAN single point in our DFT code, 19 runs (179 atoms): 84 to 1,343 s each on 16 vCPUs (AMD EPYC).", "run in our DFT code that needed a larger machine, 2 runs (179 atoms): 779 to 974 s each on 16 vCPUs (AMD EPYC).", "r²SCAN single point in our DFT code, 2 runs (179 atoms): 501 to 830 s each on 32 vCPUs (AMD EPYC).", "r²SCAN relaxation in our DFT code, 2 runs (179 atoms): 820 to 1,706 s each on 32 vCPUs (AMD EPYC).", "r²SCAN single point in our DFT code (179 atoms): 999 s on 60 vCPUs (Intel Xeon).", "HSE06 single point in our DFT code, 8 runs (179 atoms): 274 to 398 s each on 32 vCPUs (AMD EPYC).", "run in our DFT code that needed a larger machine, 2 runs (179 atoms): 722 to 794 s each on 32 vCPUs (AMD EPYC).", "run in our DFT code that needed a larger machine, 2 runs (179 atoms): 1,242 to 2,206 s each on 60 vCPUs (Intel Xeon).", "HSE06 single point in our DFT code, 3 runs (179 atoms): 652 to 2,121 s each on 60 vCPUs (AMD EPYC).", "r²SCAN band edges of a bulk crystal in our DFT code, 2 runs (10 atoms): 10 to 37 s each on 16 vCPUs (AMD EPYC).", "HSE06 band edges of a bulk crystal in our DFT code (10 atoms): 34 s on 16 vCPUs (AMD EPYC)."]}